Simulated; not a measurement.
{"formula": "Tl2TeO3", "space_group": "Pban", "property": "orbital make-up of the electronic states", "method": {"name": "r²SCAN+rVV10, with Löwdin's projections of the states", "program": "our DFT code", "known_error": "In our tests on 61 crystals, our DFT code and VASP agreed within 0.05 eV on a centre and 1 point on a share nine times in ten, but another choice of orbitals often changes a share by 10 to 60% of itself, and typically moves a centre by 0.1 eV, or by 0.3 for an early metal's d and 0.7 for a metal's p."}, "notes": ["Our DFT code projects the states on free atoms' orbitals, made orthogonal by Löwdin's method, and our own script averages over energy, so counts and shares are approximate.", "A shell's centre is the mean energy of the middle 80% of its filled states, over all its element's atoms, and its marks are the means around their 10% and 90% points. Its count includes its share of the bonds, so a formally empty shell has one too.", "What a shell has below the lowest energy that is counted, as in the 2s bands of N, O and F, is left out, so its count can be short.", "Energies are from the valence-band top, and states are counted down to −12 eV, or −17 for Tl 6s and Te 5s. A shell may have gaps between its marks, so its centre is a mean and needn't be a level. Weight in a distant band can pull a mark far out, and the centre too.", "The shares of the highest filled and the lowest empty state are means over any states that are degenerate with them. Those within 0.3 eV can differ, since a flatter band nearby can outweigh that state.", "The rest of the states lies in shells that aren't named, such as most elements' outer s, or in no orbital, as between the atoms.", "These states are calculated without spin–orbit coupling, which would split Te 5p and Tl 6p.", "The remaining notes are on the crystal's structure and ground state.", "The gap in r²SCAN+rVV10 is typically 20 to 30% too narrow, by our tests."], "values": {"filled_shells": {"Tl 6s": {"electrons_per_atom": 1.7, "centre_eV": -3.5, "lower_mark_eV": -5.9, "upper_mark_eV": -0.6}, "Tl 6p": {"electrons_per_atom": 0.8, "centre_eV": -3.28, "lower_mark_eV": -6.1, "upper_mark_eV": -1.0}, "Te 5s": {"electrons_per_atom": 1.3, "centre_eV": -8.73, "lower_mark_eV": -10.4, "upper_mark_eV": -1.7}, "Te 5p": {"electrons_per_atom": 2.0, "centre_eV": -4.4, "lower_mark_eV": -6.2, "upper_mark_eV": -1.7}, "O 2p": {"electrons_per_atom": 4.9, "centre_eV": -2.85, "lower_mark_eV": -6.0, "upper_mark_eV": -0.9}}, "shares_within_0.3_eV_of_the_valence_band_top_percent": {"O 2p": 58, "Tl 6s": 29, "Te 5s": 4, "Te 5p": 4, "Tl 6p": 3, "the rest": 2}, "shares_within_0.3_eV_of_the_conduction_band_bottom_percent": {"Tl 6p": 63, "Te 5p": 13, "O 2p": 9, "Tl 6s": 3, "the rest": 12}, "shares_of_the_highest_filled_state_percent": {"O 2p": 60, "Tl 6s": 28, "Te 5s": 5, "Te 5p": 3, "Tl 6p": 2, "the rest": 2}, "shares_of_the_lowest_empty_state_percent": {"Tl 6p": 64, "Te 5p": 12, "O 2p": 10, "Tl 6s": 1, "the rest": 13}}, "structure": {"origin_choice": 2, "cell": {"a": 10.94, "b": 16.508, "c": 5.194}, "sites": [["Tl", "8m", 0.1227, 0.167, 0.2473], ["Tl", "8m", 0.1352, 0.0052, 0.7619], ["Te", "8m", 0.1149, 0.6645, 0.7595], ["O", "8m", 0.0522, 0.1893, 0.7198], ["O", "8m", 0.1035, 0.5535, 0.6847], ["O", "8m", 0.1107, 0.656, 0.1216]], "relaxed_in": "r²SCAN+rVV10", "starting_structure": "a measured one from the Crystallography Open Database"}, "ground_state": {"method": "r²SCAN+rVV10", "program": "our DFT code", "energy_above_hull_meV_per_atom": 0, "magnetic_order": "none"}, "run_times": {"this_property": ["Our DFT code, r²SCAN+rVV10 single point with density of states (48 atoms, 45 k-points, 220-point k-mesh for the density of states): 5.6 min on 16 vCPUs (Intel Xeon)."]}}